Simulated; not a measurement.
{"formula": "La2OSeF2", "space_group": "R-3m", "property": "band gap", "method": {"name": "HSE06, without phonons or spin–orbit coupling, but for the values that name the coupling", "program": "dft", "known_error": "In our tests on 150 semiconductors to which it gave 1 to 4 eV, HSE06 missed the measured gap by 0.3 eV on average, and was up to about 1 eV too narrow in ionic ones."}, "notes": ["HSE06's band edges were sought on its k-mesh, at points where the ground state's bands lie at or near their edges, and where its own levels pointed to a narrower gap. So a place that symmetry doesn't fix is usually taken from those bands, and is only rough.", "The change that spin–orbit coupling makes to the gap is from HSE06 made self-consistent with it.", "In our tests on 16 gaps under 4 eV, HSE06 with the coupling was 0.2 eV narrower than measured on average, and it can be 1 eV narrower in an ionic crystal.", "Coordinates of k are in the reciprocal axes of the conventional cell."], "caution": "The crystal's structure or ground state is in some doubt; see the notes after the results.", "values": {"band_gap_eV": 3.76, "gap_type": "indirect", "valence_top_at": "Γ", "conduction_bottom_at": "near k = (0.33, 0.33, 0)", "least_direct_gap_eV": 4.01, "least_direct_gap_at": "zone-boundary point k = (0, 0, 1.5)", "band_gap_with_spin_orbit_eV": 3.63, "least_direct_gap_with_spin_orbit_eV": 3.87}, "structure": {"cell": {"a": 4.154, "c": 44.635}, "sites": [["La", "6c", 0, 0, 0.1332], ["La", "6c", 0, 0, 0.2934], ["O", "6c", 0, 0, 0.1862], ["Se", "6c", 0, 0, 0.4207], ["F", "6c", 0, 0, 0.0358], ["F", "6c", 0, 0, 0.348]], "relaxed_in": "r²SCAN", "starting_structure": "a calculated one from the Open Quantum Materials Database"}, "ground_state": {"method": "r²SCAN", "program": "dft", "energy_above_hull_meV_per_atom": 16, "band_gap_eV": 3.07, "magnetic_order": "none"}, "notes_on_the_results": {"notes": ["The remaining notes are on the crystal's structure and ground state.", "The crystal lies 16 meV per atom above another structure of this formula, one from OQMD in space group P6_3/m."]}, "run_times": {"this_property": ["HSE06 single point with band energies (12 atoms, 25 k-points, bands at 3 k-points): 28 s on 16 vCPUs (AMD EPYC).", "r²SCAN+SOC single point with band energies (12 atoms, 25 k-points, with a search for the band edges): 2.4 min on 16 vCPUs (Intel Xeon).", "HSE06+SOC single point with band energies (12 atoms, 25 k-points, bands at 2 k-points): 2.4 min on 16 vCPUs (AMD EPYC).", "Together these used 83 vCPU-minutes."]}}